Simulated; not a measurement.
{"reaction": "BMe2(OH) → BMe(OH) + Me", "what": "Loss of Me from hydroxydimethylborane as a radical, in the gas", "ligands": {"Me": "methyl", "OH": "hydroxo"}, "about": "Each species is calculated as one uncharged molecule in vacuum, in its lowest form found, whatever its form in a real solid, liquid or vapour. Molecules are chosen to fill series, and some have never been made.", "series": ["Loss of Me from MMe2(OH) as a radical, in the gas", "Loss of X from B(OH)X2 as a radical, in the gas", "Loss of Me from BMe2Z as a radical, in the gas", "Loss of Me from BMeₙ(OH)₃₋ₙ as a radical, in the gas"], "method": {"program": "The DFT code, in Gaussian basis sets, with all electrons and scalar relativity (X2C).", "structures": "Shapes, conformers and spins were searched with the learned potential OrbMol-v2. The lowest few of each spin were then relaxed in PBE0-D3(BJ), which also gave the harmonic vibrations. That used x2c-TZVPPall on C and H, and the energies' basis on other atoms.", "energies": "Single points on those structures, each with a search for lower electronic states, in x2c-TZVPPall (quadruple zeta from K on) with added diffuse functions, and with no counterpoise correction. Open shells are unrestricted, and so is a singlet where that lowers it. Each species has the spin that is lowest in ωB97M-V, which is the main method. ωB97M(2) is a double hybrid.", "CCSD(T)": "On restricted Hartree–Fock orbitals, in x2c-TZVPPall, plus MP2's change on going to x2c-QZVPPall with added diffuse functions. Hf to Hg instead have cc-pwCVTZ-PP and cc-pwCVQZ-PP, with core potentials. The valence is correlated, with any shells just under it, and the rest is frozen. It isn't extrapolated to a complete basis.", "thermal_terms": "An ideal gas at 1 bar, of rigid rotors with PBE0-D3(BJ)'s unscaled harmonic vibrations. The entropy of modes under about 100 cm⁻¹ is damped by Grimme's formula. Only one conformer counts, so entropies and free energies of floppy molecules are rough. All the methods share these terms, and the spin–orbit shift.", "charges_and_bond_orders": "Intrinsic charges and spin populations come from the DFT code's own form of intrinsic atomic orbitals, and bond orders are Wiberg–Mayer indices in similar orbitals.", "spin_orbit_coupling": "Only degenerate radicals' first-order lowering is counted, from their PBE0 orbitals, or for a free atom from the DFT code's built-in PBE atom."}, "check_against_measurements": "This reaction counts as unchecked, as the check had too few cases like it. On 36 measured main-group bond enthalpies (nearly all to H, halogens or alkyls, and none of them to Ga or In), ωB97M-V is off by a mean of 10 kJ/mol (3.1%), and passes the marks that were set beforehand.", "check_of_the_search": "Of 139 random reactions that were searched again, with 2.5 times the effort and other random starts, 0 of 263 species and 2 of 32 saddles came out over 4 kJ/mol lower. The largest fall in a barrier was 41 kJ/mol (13%). The reaction enthalpies moved by a mean of 0.1 kJ/mol (0.04%). That leaves out 1 whose repeat hadn't ended.", "products_less_reactants": {"enthalpy_at_298_K_kJ_per_mol": {"ωB97M-V": 438.6, "PBE0-D3(BJ)": 420.4, "r²SCAN-D4": 399.9, "ωB97M(2)": 436.6, "CCSD(T)": 428.1}, "agreement": "The 5 values agree on its sign. They span 39 kJ/mol, or 9% of ωB97M-V's.", "its_parts_kJ_per_mol": {"ωB97M-V electronic energy": 457.0, "spin–orbit shift": 0.0, "PBE0-D3(BJ) zero-point energy": -24.5, "heating to 298 K": 6.1}, "PBE0-D3(BJ)_entropy_at_298_K_J_per_mol_K": 159, "ωB97M-V_Gibbs_energy_at_1_bar_kJ_per_mol": {"298 K": 391, "500 K": 358, "700 K": 325}, "D3(BJ)_dispersion's_part_of_PBE0's_value_kJ_per_mol": 5.2}, "the_broken_bond_in_PBE0-D3(BJ)": {"ligand": "Me", "distances_Å": {"B–C": 1.575}, "bond_order": 1.0, "relaxed_force_constant_N_per_m": 361, "ligand's_intrinsic_charge_e": -0.17, "ligand's_Bader_charge_e": -0.67, "electronic_energy_to_part_the_unrelaxed_fragments_kJ_per_mol": 483, "their_relaxation_afterwards_kJ_per_mol": {"the rest": -4, "the ligand": -40}}, "ceilings_on_the_rate": {"method": "A rough ceiling, as no path was searched: the equilibrium constant, times the rate at which the two products would rejoin if every collision of hard spheres 5 Å across did so, and at most kT/h. A barrier to rejoining, a change of spin or the need to line up makes the real rate lower, perhaps by powers of ten. It's the forward rate alone, in the high-pressure limit, so a small molecule at a reactor's pressure can be far slower, and a surface far faster. The rates aren't checked against measurements, and an error of 10 kJ/mol changes one 8-fold at 300 °C. The methods share their entropies, whose error can be tenfold too, and isn't in the spread.", "200 °C": {"log10_of_the_rate_per_s": {"ωB97M-V": -29.9, "PBE0-D3(BJ)": -27.9, "r²SCAN-D4": -25.7, "ωB97M(2)": -29.7, "CCSD(T)": -28.8}, "spread_across_methods_in_powers_of_ten": 4.3, "in_ωB97M-V": {"set_by": "the products' parting", "ΔH_kJ_per_mol": 440, "log10_of_the_prefactor_of_exp(−ΔH/RT)_per_s": 18.6}}, "300 °C": {"log10_of_the_rate_per_s": {"ωB97M-V": -21.5, "PBE0-D3(BJ)": -19.8, "r²SCAN-D4": -18.0, "ωB97M(2)": -21.3, "CCSD(T)": -20.5}, "spread_across_methods_in_powers_of_ten": 3.5, "in_ωB97M-V": {"set_by": "the products' parting", "ΔH_kJ_per_mol": 440, "log10_of_the_prefactor_of_exp(−ΔH/RT)_per_s": 18.6}}, "400 °C": {"log10_of_the_rate_per_s": {"ωB97M-V": -15.5, "PBE0-D3(BJ)": -14.1, "r²SCAN-D4": -12.5, "ωB97M(2)": -15.4, "CCSD(T)": -14.7}, "spread_across_methods_in_powers_of_ten": 3.0, "in_ωB97M-V": {"set_by": "the products' parting", "ΔH_kJ_per_mol": 439, "log10_of_the_prefactor_of_exp(−ΔH/RT)_per_s": 18.5}}}, "species": [{"species": "BMe2(OH)", "name": "hydroxydimethylborane", "formula": "C2H7BO", "spin": "singlet", "starts_relaxed": {"by the learned potential": 24, "by DFT, until clearly higher": 1}, "in_PBE0-D3(BJ)": {"bonds_to_the_centre": [{"ligand": "Me", "count": 2, "distances_Å": {"B–C": 1.569}, "bond_order": 1.0, "relaxed_force_constant_N_per_m": 374, "ligand's_intrinsic_charge_e": -0.15}, {"ligand": "OH", "count": 1, "distances_Å": {"B–O": 1.365}, "bond_order": 1.22, "relaxed_force_constant_N_per_m": 620, "ligand's_intrinsic_charge_e": -0.19}], "angles_degrees": {"C–B–C": [122], "C–B–O": [117, 121]}, "centre's_charge_e": {"intrinsic": 0.5, "Bader": 2.13}, "dipole_moment_D": 1.38, "highest_filled_level_eV": -8.43, "orbital_gap_eV": 8.13, "zero_point_energy_kJ_per_mol": 242.4, "entropy_at_298_K_J_per_mol_K": 312, "strongest_harmonic_infrared_bands_[cm⁻¹,km/mol]": [[612, 69], [994, 97], [1235, 78], [1356, 221], [1367, 208]], "atoms_Å": "B 0.000 0.000 0.000; C 0.692 -0.928 -1.059; H 0.005 -1.689 -1.439; H 1.509 -1.479 -0.580; H 1.110 -0.375 -1.900; C -0.888 -0.577 1.166; H -1.169 0.155 1.928; H -1.814 -0.988 0.748; H -0.393 -1.415 1.666; O 0.201 1.343 -0.131; H -0.232 1.853 0.555"}}, {"species": "BMe(OH)", "name": "hydroxo(methyl)boron", "formula": "CH4BO", "spin": "doublet", "⟨S²⟩_in_ωB97M-V": 0.751, "starts_relaxed": {"by the learned potential": 32, "by DFT, until clearly higher": 3}, "in_PBE0-D3(BJ)": {"bonds_to_the_centre": [{"ligand": "Me", "count": 1, "distances_Å": {"B–C": 1.555}, "bond_order": 1.06, "relaxed_force_constant_N_per_m": 373, "ligand's_intrinsic_charge_e": -0.14}, {"ligand": "OH", "count": 1, "distances_Å": {"B–O": 1.343}, "bond_order": 1.32, "relaxed_force_constant_N_per_m": 672, "ligand's_intrinsic_charge_e": -0.16}], "angles_degrees": {"C–B–O": [124]}, "centre's_charge_e": {"intrinsic": 0.29, "Bader": 1.47}, "centre's_intrinsic_spin_population": 0.89, "dipole_moment_D": 0.59, "highest_filled_level_eV": -5.24, "orbital_gap_eV": 4.25, "zero_point_energy_kJ_per_mol": 139.7, "entropy_at_298_K_J_per_mol_K": 276, "strongest_harmonic_infrared_bands_[cm⁻¹,km/mol]": [[545, 76], [891, 76], [1102, 125], [1388, 213], [3902, 136]], "atoms_Å": "B 0.000 0.000 0.000; C 0.468 -0.429 -1.419; H -0.396 -0.550 -2.078; H 1.038 -1.364 -1.406; H 1.082 0.355 -1.868; O 0.261 -0.702 1.114; H -0.093 -0.310 1.914"}}, {"species": "Me", "name": "methyl radical", "formula": "CH3", "smiles": "[CH3]", "spin": "doublet", "⟨S²⟩_in_ωB97M-V": 0.753}], "run_times": ["search over shapes, conformers and spins, with the learned potential OrbMol-v2, 3 runs (4 to 11 atoms): 14 to 38 s each on 4 vCPUs (AMD EPYC).", "PBE0-D3(BJ) relaxations and vibrations, in the DFT code, 3 runs (4 to 11 atoms): 14 to 60 s each on 4 vCPUs (AMD EPYC, Intel Xeon).", "single points in four functionals, with PBE0's charges and bond orders, in the DFT code, 3 runs (4 to 11 atoms): 15 to 47 s each on 4 vCPUs (AMD EPYC).", "CCSD(T) in a triple-zeta basis, and MP2 in a quadruple-zeta one, in the DFT code (11 atoms): 28 s on 8 vCPUs (AMD EPYC).", "CCSD(T) in a triple-zeta basis, and MP2 in a quadruple-zeta one, in the DFT code, 2 runs (4 to 7 atoms): 4 to 50 s each on 4 vCPUs (AMD EPYC).", "PBE0-D3(BJ) single points of the two unrelaxed fragments, in the DFT code (7 atoms): 7 s on 4 vCPUs (AMD EPYC)."]}